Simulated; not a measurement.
{"formula": "YVO3", "space_group": "Pnma", "property": "infrared spectrum", "method": {"name": "PBEsol+U (U = 2.4 eV on V), from the harmonic vibrations at Γ and the Born charges", "program": "dft", "known_error": "In our tests of r²SCAN on 200 measured infrared and Raman lines of 41 crystals, half of the frequencies were within 1.6% and nine in ten within 7%, soft ones worst, but no intensity was compared with a measurement; none of those tests was in PBEsol+U."}, "notes": ["By symmetry, the optical modes are 7Ag + 5B1g + 7B2g + 5B3g, seen in Raman spectra alone; 9B1u + 7B2u + 9B3u, seen in infrared spectra alone; and 8Au, seen in neither.", "The lines are at their harmonic, transverse frequencies. Stability away from Γ wasn't calculated. Only some are described one by one, mostly the strongest. Intensities are areas, averaged over directions and for a mole of the formula as it's written. A relative one has the largest as 100, and is null where symmetry forbids the line. Brackets give the direction of the field that is absorbed. Only the main shares of the kinetic energy are given. A line with no motion named may still stretch bonds.", "The remaining notes are on the crystal's structure and ground state.", "In our tests on oxides, the gap in r²SCAN with a U missed measured ones by 0.5 eV on average, and was about as often too wide as too narrow.", "r²SCAN+U can choose the wrong magnetic order, or give one to a crystal that really has none."], "structure": {"cell": {"a": 5.683, "b": 7.534, "c": 5.273}, "sites": [["Y", "4c", 0.0711, 0.25, 0.4808], ["V", "4a", 0, 0, 0], ["O", "4c", 0.4559, 0.25, 0.6141], ["O", "8d", 0.189, 0.5567, 0.695]], "relaxed_in": "r²SCAN+U (U = 1 eV on V)", "starting_structure": "a measured one from the Crystallography Open Database"}, "values": {"infrared_active_lines": 25, "strongest_line_cm-1": 451, "its_intensity_km_per_mol": 876, "total_intensity_km_per_mol": 4675, "highest_polar_longitudinal_frequency_cm-1": 671, "lines": [{"frequency_cm-1": 115, "symmetry": "Au", "relative_intensity": null, "raman_active": false, "kinetic_energy": "Y 78%"}, {"frequency_cm-1": 203, "symmetry": "B1u (∥ c)", "relative_intensity": 34, "raman_active": false, "kinetic_energy": "Y 44%, O 35%, V 22%"}, {"frequency_cm-1": 325, "symmetry": "B2u (∥ b)", "relative_intensity": 45, "raman_active": false, "kinetic_energy": "V 71%, O 29%"}, {"frequency_cm-1": 422, "symmetry": "B3u (∥ a)", "relative_intensity": 71, "raman_active": false, "kinetic_energy": "O 57%, V 42%"}, {"frequency_cm-1": 440, "symmetry": "B2u (∥ b)", "relative_intensity": 47, "raman_active": false, "kinetic_energy": "O 78%, V 20%"}, {"frequency_cm-1": 451, "symmetry": "B1u (∥ c)", "relative_intensity": 100, "raman_active": false, "kinetic_energy": "O 75%, V 24%"}, {"frequency_cm-1": 451, "symmetry": "B3u (∥ a)", "relative_intensity": 42, "raman_active": false, "kinetic_energy": "O 69%, V 28%", "motion": "stretches V–O"}, {"frequency_cm-1": 524, "symmetry": "B3u (∥ a)", "relative_intensity": 33, "raman_active": false, "kinetic_energy": "O 92%", "motion": "stretches V–O"}, {"frequency_cm-1": 540, "symmetry": "B2u (∥ b)", "relative_intensity": 47, "raman_active": false, "kinetic_energy": "O 92%", "motion": "stretches V–O"}, {"frequency_cm-1": 650, "symmetry": "B1g", "relative_intensity": null, "raman_active": true, "kinetic_energy": "O 97%", "motion": "stretches V–O"}], "all_absorbing_lines_cm-1": [135, 153, 174, 197, 203, 229, 278, 312, 322, 325, 326, 334, 360, 363, 422, 427, 440, 451, 451, 492, 522, 524, 540, 542, 555], "their_relative_intensities": [2, 0, 25, 8, 34, 14, 0, 17, 2, 45, 1, 6, 0, 0, 71, 10, 47, 100, 42, 3, 0, 33, 47, 27, 0]}, "ground_state": {"method": "r²SCAN+U", "program": "dft", "energy_above_hull_meV_per_atom": 0, "magnetic_order": "ferromagnetic"}, "notes_on_the_results": {"notes": ["Perturbation theory here doesn't take r²SCAN+U with spin, so the crystal was relaxed again in PBEsol+U, with a U of 2.4 eV on V. These results are for that crystal, and the structure that is given is the one from which it began. The new cell is 1.5% smaller, and its gap on the k-mesh is 0.94 eV.", "The Born charges, as means over directions and each element's atoms, are 3.88 for Y, 3.41 for V and −2.43 for O."]}, "run_times": {"this_property": ["PBEsol+U single point, 5 runs (20 atoms, spin-polarised): from 4 s (24 k-points, light settings) to 25 s (180 k-points) on 4 vCPUs (AMD EPYC), summing to 61 s.", "PBEsol+U single point (20 atoms, 192 k-points, spin-polarised): 12 s on 16 vCPUs (AMD EPYC).", "PBEsol+U search for the lowest filling of the orbitals, 2 runs (20 atoms, 18 k-points, spin-polarised, light settings): 4 to 49 s each on 4 vCPUs (AMD EPYC).", "PBEsol+U relaxation (20 atoms, 90 k-points, spin-polarised, 6 steps): 60 s on 16 vCPUs (Intel Xeon).", "PBEsol+U single point with band energies, 2 runs (20 atoms, 180 k-points, spin-polarised): 11 s (bands at 23 k-points) and 26 s (bands at 118 k-points) on 16 vCPUs (AMD EPYC).", "PBEsol+U DFPT Γ-point phonons, permittivity and Born charges with their ground state (20 atoms, 96 k-points, 384-point k-mesh for the field's response in a reduced basis, spin-polarised): 20 min on 16 vCPUs (AMD EPYC).", "Together these used 6.0 vCPU-hours."]}}